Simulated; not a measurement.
{"reaction": "SiMe2(OMe)2 → SiHMe2(OMe) + HCHO", "what": "β-Hydride elimination from OMe in dimethoxydimethylsilane, in the gas", "ligands": {"Me": "methyl", "OMe": "methoxo"}, "about": "Each species is calculated as one uncharged molecule in vacuum, in its lowest form found, whatever its form in a real solid, liquid or vapour. Molecules are chosen to fill series, and some have never been made.", "method": {"program": "The DFT code, in Gaussian basis sets, with all electrons and scalar relativity (X2C).", "structures": "Shapes, conformers and spins were searched with the learned potential OrbMol-v2. The lowest few of each spin were then relaxed in PBE0-D3(BJ), which also gave the harmonic vibrations. That used x2c-TZVPPall on C and H, and the energies' basis on other atoms.", "energies": "Single points on those structures, each with a search for lower electronic states, in x2c-TZVPPall (quadruple zeta from K on) with added diffuse functions, and with no counterpoise correction. Open shells are unrestricted, and so is a singlet where that lowers it. Each species has the spin that is lowest in ωB97M-V, which is the main method. ωB97M(2) is a double hybrid.", "CCSD(T)": "On restricted Hartree–Fock orbitals, in x2c-TZVPPall, plus MP2's change on going to x2c-QZVPPall with added diffuse functions. Hf to Hg instead have cc-pwCVTZ-PP and cc-pwCVQZ-PP, with core potentials. The valence is correlated, with any shells just under it, and the rest is frozen. It isn't extrapolated to a complete basis.", "thermal_terms": "An ideal gas at 1 bar, of rigid rotors with PBE0-D3(BJ)'s unscaled harmonic vibrations. The entropy of modes under about 100 cm⁻¹ is damped by Grimme's formula. Only one conformer counts, so entropies and free energies of floppy molecules are rough. All the methods share these terms, and the spin–orbit shift.", "charges_and_bond_orders": "Intrinsic charges and spin populations come from the DFT code's own form of intrinsic atomic orbitals, and bond orders are Wiberg–Mayer indices in similar orbitals.", "spin_orbit_coupling": "Only degenerate radicals' first-order lowering is counted, from their PBE0 orbitals, or for a free atom from the DFT code's built-in PBE atom."}, "check_against_measurements": "This kind of step is unchecked, as the check had no such case. On 16 measured enthalpies of reductive elimination (of H2, CH4, SiH4 or a halogen, mostly from groups 13 and 14), ωB97M-V is off by a mean of 11 kJ/mol (3.7%), and passes the marks that were set beforehand.", "check_of_the_search": "Of 139 random reactions that were searched again, with 2.5 times the effort and other random starts, 0 of 263 species and 2 of 32 saddles came out over 4 kJ/mol lower. The largest fall in a barrier was 41 kJ/mol (13%). The reaction enthalpies moved by a mean of 0.1 kJ/mol (0.04%). That leaves out 1 whose repeat hadn't ended.", "products_less_reactants": {"enthalpy_at_298_K_kJ_per_mol": {"ωB97M-V": 205.9, "PBE0-D3(BJ)": 209.0, "r²SCAN-D4": 210.1, "ωB97M(2)": 202.4, "CCSD(T)": 203.1}, "agreement": "The 5 values agree on its sign. They span 8 kJ/mol, or 4% of ωB97M-V's.", "its_parts_kJ_per_mol": {"ωB97M-V electronic energy": 224.8, "spin–orbit shift": 0.0, "PBE0-D3(BJ) zero-point energy": -20.8, "heating to 298 K": 2.0}, "PBE0-D3(BJ)_entropy_at_298_K_J_per_mol_K": 162, "ωB97M-V_Gibbs_energy_at_1_bar_kJ_per_mol": {"298 K": 158, "500 K": 123, "700 K": 89}, "D3(BJ)_dispersion's_part_of_PBE0's_value_kJ_per_mol": 9.2}, "barrier": {"path": "One step, in the reactant's spin, in which a hydrogen moves from the ligand's β carbon to the centre, through a four-membered ring. No other mechanism was searched, and one may be faster.", "search": "It's the lowest found in 24 tries with the learned potential OrbMol-v2, refined in PBE0-D3(BJ). It was followed downhill to both sides in PBE0-D3(BJ) too.", "check_against_measurements": "This reaction counts as unchecked, as the check had too few cases like it. A check on 9 measured activation energies (of β-hydride elimination from alkyls of B, Al and Ga, and of the decay of SiH4, Si2H6 and GeH4) missed its marks, as only 5 gave a saddle in PBE0. With ωB97M-V added for such saddles, 9 of the same cases give one, and ωB97M-V is off by a mean of 10 kJ/mol (6.3%), and most on Si2H6, whose saddle lies under its products. Its changes between like molecules are 83% off, and too few are clear for a verdict.", "from_the_separate_reactants_to_the_saddle_without_tunnelling": {"enthalpy_at_298_K_kJ_per_mol": {"ωB97M-V": 299.5, "PBE0-D3(BJ)": 287.8, "r²SCAN-D4": 282.8, "ωB97M(2)": 302.8, "CCSD(T)": 307.3}, "agreement": "The 5 values agree on its sign. They span 25 kJ/mol, or 8% of ωB97M-V's.", "its_parts_kJ_per_mol": {"ωB97M-V electronic energy": 313.8, "spin–orbit shift": 0.0, "PBE0-D3(BJ) zero-point energy": -12.0, "heating to 298 K": -2.3}, "PBE0-D3(BJ)_entropy_at_298_K_J_per_mol_K": -11, "ωB97M-V_Gibbs_energy_at_1_bar_kJ_per_mol": {"298 K": 303, "500 K": 304, "700 K": 306}, "D3(BJ)_dispersion's_part_of_PBE0's_value_kJ_per_mol": -1.6}, "saddle_in_PBE0-D3(BJ)": {"imaginary_wavenumber_cm⁻¹": 411, "breaking": [{"bond": "C–H", "length_Å": 1.437, "order": 0.4}, {"bond": "Si–O", "length_Å": 2.228, "order": 0.19}], "forming": [{"bond": "Si–H", "length_Å": 1.613, "order": 0.42}], "moving_hydrogen's_intrinsic_charge_e": -0.07, "centre's_intrinsic_charge_e": 1.4, "atoms_Å": "Si 0.000 0.000 0.000; C 0.968 1.573 -0.205; H 0.892 1.931 -1.233; H 2.012 1.404 0.050; H 0.594 2.352 0.462; C 0.693 -1.714 -0.060; H 1.764 -1.698 0.135; H 0.233 -2.334 0.711; H 0.488 -2.158 -1.034; C -1.943 1.017 -1.589; O -1.106 -0.054 -1.244; H -1.373 1.891 -1.923; H -2.596 0.702 -2.404; H -2.575 1.324 -0.746; C -0.339 0.135 2.317; O 0.896 0.043 2.039; H -0.895 -0.745 2.687; H -1.137 0.213 1.125; H -0.753 1.084 2.702"}}, "rates": {"method": "Transition-state theory for this one path, with no tunnelling or recrossing. It's capped where the step or its reverse would outrun the collisions of hard spheres 5 Å across. It's the forward rate alone, in the high-pressure limit, so a small molecule at a reactor's pressure can be far slower, and a surface far faster. The rates aren't checked against measurements, and an error of 10 kJ/mol changes one 8-fold at 300 °C. The methods share their entropies, whose error can be tenfold too, and isn't in the spread.", "200 °C": {"log10_of_the_rate_per_s": {"ωB97M-V": -20.6, "PBE0-D3(BJ)": -19.3, "r²SCAN-D4": -18.7, "ωB97M(2)": -20.9, "CCSD(T)": -21.4}, "spread_across_methods_in_powers_of_ten": 2.7, "in_ωB97M-V": {"set_by": "the saddle", "ΔH_kJ_per_mol": 299, "log10_of_the_prefactor_of_exp(−ΔH/RT)_per_s": 12.4}}, "300 °C": {"log10_of_the_rate_per_s": {"ωB97M-V": -14.7, "PBE0-D3(BJ)": -13.6, "r²SCAN-D4": -13.2, "ωB97M(2)": -15.0, "CCSD(T)": -15.4}, "spread_across_methods_in_powers_of_ten": 2.2, "in_ωB97M-V": {"set_by": "the saddle", "ΔH_kJ_per_mol": 298, "log10_of_the_prefactor_of_exp(−ΔH/RT)_per_s": 12.5}}, "400 °C": {"log10_of_the_rate_per_s": {"ωB97M-V": -10.6, "PBE0-D3(BJ)": -9.7, "r²SCAN-D4": -9.3, "ωB97M(2)": -10.8, "CCSD(T)": -11.2}, "spread_across_methods_in_powers_of_ten": 1.9, "in_ωB97M-V": {"set_by": "the saddle", "ΔH_kJ_per_mol": 298, "log10_of_the_prefactor_of_exp(−ΔH/RT)_per_s": 12.6}}}, "species": [{"species": "SiMe2(OMe)2", "name": "dimethoxydimethylsilane", "formula": "C4H12O2Si", "spin": "singlet", "starts_relaxed": {"by the learned potential": 32, "by DFT, until clearly higher": 1}, "in_PBE0-D3(BJ)": {"bonds_to_the_centre": [{"ligand": "Me", "count": 2, "distances_Å": {"Si–C": 1.856}, "bond_order": 0.85, "relaxed_force_constant_N_per_m": 302, "ligand's_intrinsic_charge_e": -0.31}, {"ligand": "OMe", "count": 2, "distances_Å": {"Si–O": 1.648}, "bond_order": 0.77, "relaxed_force_constant_N_per_m": 445, "ligand's_intrinsic_charge_e": -0.47}], "angles_degrees": {"C–Si–C": [114], "C–Si–O": [105, 112], "O–Si–O": [110]}, "centre's_charge_e": {"intrinsic": 1.55, "Bader": 3.07}, "dipole_moment_D": 0.25, "highest_filled_level_eV": -7.86, "orbital_gap_eV": 7.67, "zero_point_energy_kJ_per_mol": 418.0, "entropy_at_298_K_J_per_mol_K": 431, "strongest_harmonic_infrared_bands_[cm⁻¹,km/mol]": [[815, 130], [868, 127], [879, 180], [1143, 405], [1213, 152]], "atoms_Å": "Si 0.000 0.000 0.000; C 1.191 1.265 -0.651; H 1.466 1.048 -1.685; H 2.103 1.279 -0.051; H 0.757 2.267 -0.615; C 0.663 -1.733 -0.014; H 1.563 -1.812 0.599; H -0.076 -2.438 0.371; H 0.915 -2.040 -1.031; C -2.187 1.055 -1.149; O -1.375 -0.069 -0.906; H -1.691 1.773 -1.809; H -3.104 0.719 -1.636; H -2.456 1.569 -0.220; C -1.238 -0.191 2.376; O -0.358 0.506 1.527; H -0.808 -1.143 2.705; H -2.196 -0.396 1.887; H -1.425 0.423 3.258"}}, {"species": "SiHMe2(OMe)", "name": "methoxydimethylsilane", "formula": "C3H10OSi", "spin": "singlet", "starts_relaxed": {"by the learned potential": 24, "by DFT, until clearly higher": 2}, "in_PBE0-D3(BJ)": {"bonds_to_the_centre": [{"ligand": "H", "count": 1, "distances_Å": {"Si–H": 1.495}, "bond_order": 0.88, "relaxed_force_constant_N_per_m": 267, "ligand's_intrinsic_charge_e": -0.18}, {"ligand": "Me", "count": 2, "distances_Å": {"Si–C": 1.857}, "bond_order": 0.91, "relaxed_force_constant_N_per_m": 302, "ligand's_intrinsic_charge_e": -0.29}, {"ligand": "OMe", "count": 1, "distances_Å": {"Si–O": 1.651}, "bond_order": 0.77, "relaxed_force_constant_N_per_m": 446, "ligand's_intrinsic_charge_e": -0.46}], "angles_degrees": {"C–Si–C": [112], "C–Si–H": [108, 111], "C–Si–O": [106, 111], "H–Si–O": [108]}, "centre's_charge_e": {"intrinsic": 1.24, "Bader": 2.93}, "dipole_moment_D": 0.82, "highest_filled_level_eV": -7.79, "orbital_gap_eV": 7.64, "zero_point_energy_kJ_per_mol": 327.0, "entropy_at_298_K_J_per_mol_K": 375, "strongest_harmonic_infrared_bands_[cm⁻¹,km/mol]": [[909, 182], [919, 172], [1148, 197], [1276, 81], [2161, 162]], "atoms_Å": "Si 0.000 0.000 0.000; H -0.258 -1.019 -1.064; C 1.247 -0.627 1.224; H 2.191 -0.864 0.730; H 1.445 0.123 1.992; H 0.884 -1.531 1.718; C -1.626 0.420 0.813; H -1.491 1.171 1.595; H -2.066 -0.470 1.270; H -2.347 0.808 0.090; C 0.059 2.005 -1.778; O 0.674 1.330 -0.709; H 0.760 2.744 -2.170; H -0.207 1.319 -2.591; H -0.847 2.529 -1.457"}}, {"species": "HCHO", "name": "formaldehyde", "formula": "CH2O", "smiles": "C=O", "spin": "singlet"}], "run_times": ["search over shapes, conformers and spins, with the learned potential OrbMol-v2, 3 runs (4 to 19 atoms): 12 to 43 s each on 4 vCPUs (AMD EPYC, Intel Xeon).", "PBE0-D3(BJ) relaxations and vibrations, in the DFT code (19 atoms): 35 s on 8 vCPUs (AMD EPYC).", "single points in four functionals, with PBE0's charges and bond orders, in the DFT code, 2 runs (19 atoms): 46 to 49 s each on 8 vCPUs (AMD EPYC).", "PBE0-D3(BJ) relaxations and vibrations, in the DFT code, 2 runs (4 to 15 atoms): 8 to 34 s each on 4 vCPUs (AMD EPYC).", "single points in four functionals, with PBE0's charges and bond orders, in the DFT code, 2 runs (4 to 15 atoms): 11 to 52 s each on 4 vCPUs (AMD EPYC).", "CCSD(T) in a triple-zeta basis, and MP2 in a quadruple-zeta one, in the DFT code, 3 runs (15 to 19 atoms): 43 to 200 s each on 16 vCPUs (AMD EPYC).", "CCSD(T) in a triple-zeta basis, and MP2 in a quadruple-zeta one, in the DFT code (4 atoms): 4 s on 4 vCPUs (AMD EPYC).", "search for the saddle point, with the learned potential OrbMol-v2 (19 atoms): 208 s on 4 vCPUs (AMD EPYC).", "PBE0-D3(BJ) saddle search and vibrations, in the DFT code (19 atoms): 107 s on 8 vCPUs (AMD EPYC)."]}